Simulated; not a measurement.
{"formula": "Tm2Ti2O7", "space_group": "Fd-3m", "property": "electronic permittivity and Born charges", "method": {"name": "HSE06 perturbation theory, with the ions held, on the structure from r²SCAN", "program": "our DFT code", "known_error": "In our tests of HSE06 on 19 crystals without moments, the electronic permittivity was typically 2% from the measured one, and at worst 35% too low, but no tested crystal had 4f in the core."}, "notes": ["The indices and the reflectance, at normal incidence, hold well below the gap and above the vibrations, and the polarisability is by Clausius and Mossotti's relation.", "Tensors have x along a and y in the plane of a and b, and a Born tensor is that of the atom at its site's listed position, with a row for each direction of the field. An element's sites are numbered in the structure's order.", "The structure's stability wasn't tested in HSE06.", "The remaining notes are on the crystal's structure and ground state.", "A real form can lie above another if it is made at high pressure or temperature. DFT can also misrank two forms, as r²SCAN puts rutile above anatase, and hcp Co above bcc.", "Tm is calculated as trivalent, with its 4f electrons held in the core, so their moment and levels are left out. Its PAW file is pslibrary's, regenerated with an added f projector that was set by agreement with VASP.", "Tm's empty 4f level may really lie below the conduction band, and narrow the gap.", "The gap in r²SCAN is usually too narrow, unless a real 4f level lies inside it."], "values": {"electronic_permittivity": 4.86, "refractive_index": 2.21, "principal_refractive_indices": [2.205, 2.205, 2.205], "birefringence": 0.0, "reflectance_below_the_gap": 0.141, "electronic_polarisability_Å3_per_formula_unit": 16.8, "electronic_permittivity_tensor": [[4.86, 0, 0], [0, 4.86, 0], [0, 0, 4.86]], "born_charges_e": [{"site": "Tm", "mean": 3.9, "tensor": [[3.9, -0.02, -0.02], [-0.02, 3.9, -0.02], [-0.02, -0.02, 3.9]]}, {"site": "Ti", "mean": 6.22, "tensor": [[6.22, -0.16, -0.16], [-0.16, 6.22, -0.16], [-0.16, -0.16, 6.22]]}, {"site": "O1", "mean": -2.61}, {"site": "O2", "mean": -2.94, "tensor": [[-2.39, 0, 0], [0, -3.21, -1.38], [0, -1.38, -3.21]]}]}, "structure": {"origin_choice": 2, "cell": {"a": 9.996}, "sites": [["Tm", "16c", 0, 0, 0], ["Ti", "16d", 0.5, 0.5, 0.5], ["O", "8a", 0.125, 0.125, 0.125], ["O", "48f", 0.4176, 0.125, 0.125]], "relaxed_in": "r²SCAN", "starting_structure": "a calculated one from the Materials Project"}, "ground_state": {"method": "r²SCAN", "program": "our DFT code", "energy_above_hull_meV_per_atom": 16, "magnetic_order_without_4f_moments": "none"}, "notes_on_the_results": {"notes": ["The remaining notes are on the crystal's structure and ground state.", "The crystal lies 16 meV per atom above another structure of this formula, one from the Materials Project in space group P2_1."]}, "run_times": {"this_property": ["Our DFT code, HSE06 single point (22 atoms, 2×2×2 k-mesh): 19 s on 16 vCPUs (AMD EPYC).", "Our DFT code, HSE06 DFPT permittivity and Born charges with their ground state (22 atoms, 2×2×2 k-mesh, 4×4×4 k-mesh for the field's response in a reduced basis, 2×2×2 k-mesh for the exact exchange in that response): 9.6 min on 16 vCPUs (AMD EPYC).", "Together these used 2.6 vCPU-hours."]}}